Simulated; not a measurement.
{"material": "Bi on ZnO(000-1)", "family": "contacts to zinc oxide and gallium oxide", "design": {"semiconductor": "ZnO", "face": "(000-1)", "contact": "Bi"}, "name": "Bi on ZnO(000-1)", "semiconductor": "ZnO", "semiconductor_face": "(000-1)", "contact": "Bi", "contact_structure": "arsenic type", "contact_space_group": "R-3m", "spin": "none, so any magnetic order is left out", "terminating_element": null, "segregated_element": null, "method": "Periodic cells of alternating semiconductor and contact, each with two interfaces and its own orientation of the contact, which takes the strain. The learned potential PET-MAD chose each cell's endings and arrangement. Our DFT code then relaxed all but the semiconductor's middle in r²SCAN (PAW, 480 eV). A barrier joins r²SCAN's Fermi level to the bulk's HSE06 band edges through the electrostatic potential in that middle, with spin–orbit coupling in the valence edge. It is the named face's, and the interface energy is the mean of that face's and the opposite one's. The interface energy is against the bulk semiconductor and the strained contact, whose strain energy is the learned potential's, at the chemical potentials given, which are in the middle of any range that is left free, and against the pure element for any added atoms. That with no reservoir has each cell at the potentials that favour it least, of those that the two crystals allow. A relaxation has settled once its forces are under 0.12 eV/Å and the next step promises under 0.03 eV, or once they are under 0.35 eV/Å and two steps have gained under 0.03 eV.", "check_against_measurements": {"summary": "This method failed its comparison with measurements on such contacts. Against published electron barriers of 28 contacts on ZnO and β-Ga₂O₃, it was 0.57 eV off (root mean square), and 0.28 eV too low on average. The difference between two contacts was 0.75 eV off, which is worse than the 0.25 eV of predicting none, as it makes barriers vary with the metal far more than measured ones do. Compounds and interface energies are unchecked. That comparison came before the search was made to favour stoichiometric faces, and a rerun of most of its cases was still worse than predicting none. The calculated gaps of ZnO and β-Ga₂O₃ are only 2.50 and 4.19 eV, against a measured 3.35 (as quoted in Allen's thesis, University of Canterbury, 2008) and 4.88 (as quoted by Mock et al., Physical Review B 96, 245205, 2017), so hole barriers are probably too low. So these values are this method's, and aren't known to be a real contact's.", "properties": {}}, "notes": ["with one cell, the barrier is that of the arrangement found, and another search could give a different one", "on this polar face the barrier is rough, as the potential's slope in the semiconductor's middle is followed in a straight line to the face", "every interface is clean and at 0 K; the search lets the outer 3 to 4 Å of each crystal mix, which for a reactive metal can take up most or all of the contact, as that may be only 11 Å thick", "the search is short and can miss the lowest arrangement, and the barriers have no image lowering or band bending", "the k-mesh is shifted to leave out the zone's centre, so states at a band's very edge aren't sampled; a negative barrier means that the Fermi level lies in the band, and its size is rough", "VASP supplied the band edges' small steps from the k-mesh to the true extrema, and the spin–orbit shift", "in choosing the cells, any more or less O than a stoichiometric face has was priced at whichever end of the semiconductor's range of chemical potentials favours it least", "the search could add or remove outer atoms, so the element that meets the contact needn't be the one that usually ends this face"], "electron_barrier_eV": 0.66, "hole_barrier_eV": 1.84, "hse06_band_gap_eV": 2.5, "interface_energy_J_per_m2": 1.02, "interface_energy_with_no_reservoir_J_per_m2": 1.02, "values_are": "means over the cells", "cells_without_a_result": 0, "barrier_standard_error_eV": 0.27, "barrier_standard_error_is": "from the 0.27 eV by which such a contact's cells usually scatter", "chemical_potentials_against_the_elements_eV": {"Zn": -1.64, "O": -1.64, "Bi": 0.0}, "cells": [{"contact_face": "(0001)", "contact_strains_percent": [-5.4, -5.4], "area_angstrom2": 63.6, "formula": "Bi32O63Zn63", "electron_barrier_eV": 0.66, "hole_barrier_eV": 1.84, "interface_energy_J_per_m2": 1.02, "rough_electron_barrier_at_the_opposite_face_eV": -0.39, "k_mesh": [4, 4, 1], "largest_force_eV_per_angstrom": 0.082, "relaxation_settled": true, "thickest_mixed_layer_angstrom": 0.0, "contact_atoms": 32, "contact_atoms_over_3.6_angstrom_from_the_semiconductors": 24, "structure_from_the_learned_potential": {"lattice_angstrom": [[6.478, 5.61, 0.0], [-8.097, 2.805, 0.0], [-5.596, -0.634, 43.858]], "species": ["Bi", "Bi", "Bi", "Bi", "Bi", "Bi", "Bi", "Bi", "Zn", "Zn", "Zn", "Zn", "O", "Zn", "Zn", "Zn", "O", "O", "O", "O", "O", "O", "Zn", "Zn", "Zn", "Zn", "Zn", "Zn", "Zn", "O", "O", "O", "O", "O", "O", "O", "Zn", "Zn", "Zn", "Zn", "Zn", "Zn", "Zn", "O", "O", "O", "O", "O", "O", "O", "Zn", "Zn", "Zn", "Zn", "Zn", "Zn", "Zn", "O", "O", "O", "O", "O", "O", "O", "Zn", "Zn", "Zn", "Zn", "Zn", "Zn", "Zn", "O", "O", "O", "O", "O", "O", "O", "Zn", "Zn", "Zn", "Zn", "Zn", "Zn", "Zn", "O", "O", "O", "O", "O", "O", "O", "Zn", "Zn", "Zn", "Zn", "Zn", "Zn", "Zn", "O", "O", "O", "O", "O", "O", "O", "Zn", "Zn", "Zn", "Zn", "Zn", "Zn", "Zn", "O", "O", "O", "O", "O", "O", "O", "Zn", "Zn", "Zn", "Zn", "Zn", "Zn", "Zn", "O", "O", "O", "O", "O", "O", "O", "Bi", "Bi", "Bi", "Bi", "Bi", "Bi", "Bi", "Bi", "Bi", "Bi", "Bi", "Bi", "Bi", "Bi", "Bi", "Bi", "Bi", "Bi", "Bi", "Bi", "Bi", "Bi", "Bi", "Bi"], "cartesian_positions_angstrom": [[0.644, 5.723, -16.653], [-2.532, 2.919, -16.657], [1.463, 1.496, -16.628], [4.752, 4.309, -16.614], [-3.786, 4.969, -13.605], [3.415, 6.088, -13.526], [1.662, 3.61, -13.568], [-5.394, 2.39, -13.495], [1.661, 2.87, -10.9], [-4.879, 2.8, -10.87], [3.237, 5.611, -10.858], [-3.298, 5.58, -10.915], [-1.658, 6.517, -10.183], [-1.648, 2.807, -10.394], [-8.057, 2.813, -10.434], [0.032, 5.627, -10.418], [-6.462, 3.824, -10.142], [3.269, 3.772, -10.123], [-3.283, 3.735, -10.11], [0.002, 3.734, -10.113], [-1.607, 0.921, -10.086], [1.653, 6.56, -10.069], [3.241, 3.754, -8.153], [-6.443, 3.776, -8.123], [-3.276, 3.764, -8.099], [1.652, 6.568, -8.075], [-1.64, 0.919, -8.047], [0.029, 3.728, -8.062], [-1.65, 6.529, -8.097], [-8.073, 2.806, -7.563], [-0.003, 5.621, -7.554], [-1.63, 2.817, -7.547], [-3.251, 5.621, -7.508], [1.64, 2.818, -7.503], [-4.866, 2.818, -7.493], [3.237, 5.6, -7.484], [-4.861, 2.81, -5.497], [-3.242, 5.614, -5.508], [-1.622, 2.811, -5.523], [-0.002, 5.616, -5.528], [0.008, 0.003, -5.534], [1.625, 2.809, -5.505], [3.238, 5.605, -5.49], [-6.483, 3.745, -4.921], [3.241, 3.738, -4.91], [-3.236, 3.743, -4.923], [-1.617, 6.552, -4.933], [-1.61, 0.94, -4.935], [-0.003, 3.748, -4.935], [1.614, 6.545, -4.923], [-6.478, 3.74, -2.929], [3.239, 3.74, -2.929], [-3.239, 3.74, -2.929], [-1.619, 6.545, -2.929], [-1.619, 0.935, -2.929], [0.0, 3.74, -2.929], [1.619, 6.545, -2.929], [-4.858, 2.805, -2.296], [-3.239, 5.61, -2.296], [-1.619, 2.805, -2.296], [0.0, 5.61, -2.296], [0.0, 0.0, -2.296], [1.619, 2.805, -2.296], [3.239, 5.61, -2.296], [-4.858, 2.805, -0.316], [-3.239, 5.61, -0.316], [-1.619, 2.805, -0.316], [0.0, 5.61, -0.316], [0.0, 0.0, -0.316], [1.619, 2.805, -0.316], [3.239, 5.61, -0.316], [-6.478, 3.74, 0.316], [3.239, 3.74, 0.316], [-3.239, 3.74, 0.316], [-1.619, 6.545, 0.316], [-1.619, 0.935, 0.316], [0.0, 3.74, 0.316], [1.619, 6.545, 0.316], [-6.478, 3.74, 2.296], [3.239, 3.74, 2.296], [-3.239, 3.74, 2.296], [-1.619, 6.545, 2.296], [-1.619, 0.935, 2.296], [0.0, 3.74, 2.296], [1.619, 6.545, 2.296], [-4.858, 2.805, 2.929], [-3.239, 5.61, 2.929], [-1.619, 2.805, 2.929], [0.0, 5.61, 2.929], [0.0, 0.0, 2.929], [1.619, 2.805, 2.929], [3.239, 5.61, 2.929], [-4.856, 2.802, 4.907], [-3.237, 5.605, 4.906], [-1.624, 2.804, 4.912], [-0.003, 5.61, 4.909], [0.004, -0.015, 4.914], [1.617, 2.798, 4.907], [3.234, 5.601, 4.905], [-6.475, 3.736, 5.53], [3.239, 3.733, 5.533], [-3.243, 3.74, 5.54], [-1.622, 6.531, 5.55], [-1.622, 0.927, 5.511], [0.001, 3.74, 5.526], [1.62, 6.542, 5.534], [-1.606, 0.914, 7.484], [3.25, 3.711, 7.507], [1.625, 6.554, 7.51], [0.008, 3.749, 7.503], [-6.469, 3.724, 7.513], [-3.267, 3.752, 7.525], [-1.64, 6.508, 7.542], [-1.617, 8.398, 8.089], [-1.621, 2.794, 8.07], [1.616, 2.806, 8.13], [3.244, 5.594, 8.129], [-4.86, 2.791, 8.168], [0.023, 5.61, 8.154], [-3.26, 5.602, 8.203], [-1.736, 2.805, 10.015], [3.272, 5.527, 10.069], [-1.511, 8.324, 10.077], [1.576, 2.711, 10.096], [-0.021, 5.698, 10.129], [-4.868, 2.902, 10.184], [-3.206, 5.558, 10.252], [-1.625, 6.53, 10.72], [-1.577, 0.905, 10.627], [-6.504, 3.729, 10.73], [-0.063, 3.752, 10.649], [-3.23, 3.705, 10.765], [1.709, 6.534, 10.795], [3.149, 3.716, 10.845], [-0.469, 3.852, 12.803], [-1.249, 0.871, 12.824], [2.151, 6.708, 12.965], [2.6, 3.679, 13.058], [-2.502, 5.62, 16.074], [-1.683, 1.385, 16.25], [-5.768, 2.841, 16.113], [1.557, 4.175, 16.293], [-0.115, 6.132, 17.86], [4.036, 4.623, 17.944], [-3.346, 3.325, 17.851], [0.75, 1.82, 17.986], [-4.901, 5.098, 20.852], [-0.858, 3.71, 20.849], [-1.659, 7.901, 20.873], [2.386, 6.506, 20.828], [-2.48, 5.567, 22.603], [1.572, 4.179, 22.568], [-5.699, 2.758, 22.59], [-1.675, 1.375, 22.573], [0.739, 1.811, 25.45], [-3.283, 3.208, 25.534], [4.007, 4.617, 25.501], [-0.057, 6.005, 25.462]]}, "structure_relaxed_in_r2scan": {"lattice_angstrom": [[6.478, 5.61, 0.0], [-8.097, 2.805, 0.0], [-5.56, -0.613, 43.807]], "species": ["Bi", "Bi", "Bi", "Bi", "Bi", "Bi", "Bi", "Bi", "Zn", "Zn", "Zn", "Zn", "O", "Zn", "Zn", "Zn", "O", "O", "O", "O", "O", "O", "Zn", "Zn", "Zn", "Zn", "Zn", "Zn", "Zn", "O", "O", "O", "O", "O", "O", "O", "Zn", "Zn", "Zn", "Zn", "Zn", "Zn", "Zn", "O", "O", "O", "O", "O", "O", "O", "Zn", "Zn", "Zn", "Zn", "Zn", "Zn", "Zn", "O", "O", "O", "O", "O", "O", "O", "Zn", "Zn", "Zn", "Zn", "Zn", "Zn", "Zn", "O", "O", "O", "O", "O", "O", "O", "Zn", "Zn", "Zn", "Zn", "Zn", "Zn", "Zn", "O", "O", "O", "O", "O", "O", "O", "Zn", "Zn", "Zn", "Zn", "Zn", "Zn", "Zn", "O", "O", "O", "O", "O", "O", "O", "Zn", "Zn", "Zn", "Zn", "Zn", "Zn", "Zn", "O", "O", "O", "O", "O", "O", "O", "Zn", "Zn", "Zn", "Zn", "Zn", "Zn", "Zn", "O", "O", "O", "O", "O", "O", "O", "Bi", "Bi", "Bi", "Bi", "Bi", "Bi", "Bi", "Bi", "Bi", "Bi", "Bi", "Bi", "Bi", "Bi", "Bi", "Bi", "Bi", "Bi", "Bi", "Bi", "Bi", "Bi", "Bi", "Bi"], "cartesian_positions_angstrom": [[0.686, 5.717, -16.572], [-2.494, 2.911, -16.549], [1.534, 1.496, -16.566], [4.826, 4.319, -16.491], [-3.786, 4.932, -13.663], [3.363, 6.106, -13.583], [1.642, 3.586, -13.6], [-5.489, 2.38, -13.494], [1.657, 2.882, -10.939], [-4.892, 2.791, -10.891], [3.248, 5.612, -10.904], [-3.317, 5.564, -10.977], [-1.661, 6.511, -10.208], [-1.66, 2.806, -10.422], [-8.044, 2.809, -10.484], [0.043, 5.637, -10.49], [-6.469, 3.837, -10.133], [3.274, 3.774, -10.134], [-3.295, 3.729, -10.112], [-0.012, 3.744, -10.117], [-1.597, 0.919, -10.096], [1.664, 6.547, -10.063], [3.242, 3.757, -8.187], [-6.443, 3.781, -8.147], [-3.282, 3.766, -8.127], [1.652, 6.567, -8.096], [-1.639, 0.915, -8.084], [0.029, 3.729, -8.099], [-1.654, 6.522, -8.15], [-8.074, 2.798, -7.558], [-0.009, 5.62, -7.544], [-1.631, 2.814, -7.539], [-3.252, 5.621, -7.501], [1.64, 2.824, -7.491], [-4.869, 2.818, -7.481], [3.24, 5.6, -7.473], [-4.862, 2.81, -5.507], [-3.24, 5.615, -5.523], [-1.622, 2.81, -5.539], [-0.005, 5.616, -5.545], [0.008, 0.0, -5.554], [1.624, 2.812, -5.515], [3.24, 5.605, -5.501], [-6.486, 3.744, -4.908], [3.242, 3.738, -4.897], [-3.235, 3.743, -4.909], [-1.618, 6.552, -4.916], [-1.608, 0.94, -4.919], [-0.005, 3.748, -4.918], [1.613, 6.544, -4.909], [-6.478, 3.74, -2.929], [3.239, 3.74, -2.929], [-3.239, 3.74, -2.929], [-1.619, 6.545, -2.929], [-1.619, 0.935, -2.929], [0.0, 3.74, -2.929], [1.619, 6.545, -2.929], [-4.858, 2.805, -2.296], [-3.239, 5.61, -2.296], [-1.619, 2.805, -2.296], [0.0, 5.61, -2.296], [0.0, 0.0, -2.296], [1.619, 2.805, -2.296], [3.239, 5.61, -2.296], [-4.858, 2.805, -0.316], [-3.239, 5.61, -0.316], [-1.619, 2.805, -0.316], [0.0, 5.61, -0.316], [0.0, 0.0, -0.316], [1.619, 2.805, -0.316], [3.239, 5.61, -0.316], [-6.478, 3.74, 0.316], [3.239, 3.74, 0.316], [-3.239, 3.74, 0.316], [-1.619, 6.545, 0.316], [-1.619, 0.935, 0.316], [0.0, 3.74, 0.316], [1.619, 6.545, 0.316], [-6.478, 3.74, 2.296], [3.239, 3.74, 2.296], [-3.239, 3.74, 2.296], [-1.619, 6.545, 2.296], [-1.619, 0.935, 2.296], [0.0, 3.74, 2.296], [1.619, 6.545, 2.296], [-4.858, 2.805, 2.929], [-3.239, 5.61, 2.929], [-1.619, 2.805, 2.929], [0.0, 5.61, 2.929], [0.0, 0.0, 2.929], [1.619, 2.805, 2.929], [3.239, 5.61, 2.929], [-4.854, 2.803, 4.91], [-3.234, 5.605, 4.911], [-1.624, 2.806, 4.914], [-0.003, 5.612, 4.911], [0.006, -0.016, 4.918], [1.618, 2.797, 4.91], [3.236, 5.601, 4.907], [-6.473, 3.735, 5.527], [3.24, 3.733, 5.525], [-3.242, 3.739, 5.539], [-1.62, 6.531, 5.55], [-1.62, 0.928, 5.504], [0.001, 3.74, 5.518], [1.621, 6.541, 5.528], [-1.603, 0.917, 7.48], [3.253, 3.712, 7.504], [1.623, 6.552, 7.507], [0.005, 3.752, 7.497], [-6.466, 3.722, 7.516], [-3.264, 3.751, 7.531], [-1.636, 6.509, 7.551], [-1.617, 8.4, 8.084], [-1.616, 2.794, 8.071], [1.614, 2.807, 8.113], [3.246, 5.594, 8.115], [-4.858, 2.786, 8.161], [0.026, 5.606, 8.158], [-3.259, 5.602, 8.192], [-1.727, 2.802, 10.022], [3.276, 5.542, 10.054], [-1.518, 8.329, 10.08], [1.571, 2.717, 10.078], [-0.018, 5.689, 10.14], [-4.866, 2.896, 10.186], [-3.207, 5.557, 10.25], [-1.627, 6.529, 10.703], [-1.579, 0.907, 10.662], [-6.502, 3.734, 10.709], [-0.057, 3.744, 10.7], [-3.23, 3.704, 10.753], [1.712, 6.528, 10.819], [3.152, 3.722, 10.825], [-0.391, 3.812, 12.863], [-1.252, 0.85, 12.863], [2.136, 6.656, 12.99], [2.686, 3.638, 13.038], [-2.571, 5.607, 16.042], [-1.748, 1.411, 16.205], [-5.846, 2.833, 16.086], [1.469, 4.211, 16.245], [-0.191, 6.141, 17.841], [3.975, 4.634, 17.87], [-3.415, 3.319, 17.814], [0.698, 1.839, 17.935], [-4.875, 5.108, 20.846], [-0.867, 3.701, 20.831], [-1.648, 7.921, 20.857], [2.379, 6.507, 20.813], [-2.445, 5.582, 22.582], [1.578, 4.175, 22.538], [-5.681, 2.769, 22.568], [-1.675, 1.372, 22.551], [0.793, 1.821, 25.5], [-3.172, 3.25, 25.587], [4.089, 4.618, 25.525], [0.012, 6.03, 25.512]]}}], "run_times": ["structure search with the learned potential PET-MAD (158 atoms): 553 s on 16 vCPUs (AMD EPYC).", "r²SCAN relaxation in our DFT code (158 atoms): 270 s on 16 vCPUs (Intel Xeon).", "r²SCAN single point in our DFT code (158 atoms): 1,886 s on 16 vCPUs (Intel Xeon)."]}